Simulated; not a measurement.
{"formula": "CaAu2S2", "space_group": "I4_1/amd", "property": "refractive index and optical absorption", "method": {"name": "r²SCAN by independent particles, moved to HSE06's gap, without excitons, local fields, phonons or spin–orbit coupling", "program": "dft", "known_error": "In our tests on 54 crystals with direct gaps over 1.2 eV, it missed the refractive index measured below the gap by 3% on average, while Abbe numbers were about a quarter too high, and absorption near the edge was often only half the measured."}, "notes": ["If p, d or f levels of Au form a band edge, spin–orbit coupling mixes them, which can shrink the spread between polarisations.", "The onsets share the error of HSE06's gap. In our tests on 150 semiconductors to which it gave 1 to 4 eV, HSE06 missed the measured gap by 0.3 eV on average, and was up to about 1 eV too narrow in ionic ones.", "The remaining notes are on the crystal's structure and ground state.", "The gap in r²SCAN is typically 20 to 30% too narrow, by our tests.", "With spin–orbit coupling a gap in r²SCAN is usually too narrow, so it needn't be nearer the real one than the gap without."], "caution": "Some of these results are doubtful; see the notes after them.", "structure": {"origin_choice": 2, "cell": {"a": 6.012, "c": 12.358}, "sites": [["Ca", "4a", 0, 0.75, 0.125], ["Au", "8d", 0, 0, 0.5], ["S", "8e", 0, 0.25, 0.1069]], "relaxed_in": "r²SCAN", "starting_structure": "a guess, made by putting other elements into another crystal's structure, and relaxing or resizing it with learned potentials"}, "values": {"refractive_index_at_long_wavelengths": 2.68, "electronic_permittivity": 7.21, "refractive_index_at_589_nm": 3.06, "refractive_index_at_589_nm_by_polarisation": {"across c": 3.12, "along c": 2.94}, "birefringence_at_long_wavelengths": 0.025, "birefringence_at_589_nm": 0.181, "abbe_number": null, "onset_of_direct_absorption_at_1_per_μm_eV": 2.12, "onset_above_band_gap_eV": 0.04, "onset_of_direct_absorption_at_10_per_μm_eV": 2.66, "direct_absorption_at_589_nm_per_μm": 0.72, "efficiency_of_an_ideal_solar_cell_0.5_μm_thick_by_direct_absorption_percent": 19.5}, "ground_state": {"method": "r²SCAN", "program": "dft", "energy_above_hull_meV_per_atom": 82, "magnetic_order": "none"}, "notes_on_the_results": {"notes": ["Every transition is moved up by 0.37 eV, which makes the least direct gap 2.08 eV, as in HSE06. That is also its band gap.", "The transition across r²SCAN's least direct gap, at Γ, is allowed: its Kane energy 2|p|²/m is 7.26 eV, as a mean over polarisations (11 across c and 0.00 along c). That is summed over the 2 transitions within about 0.03 eV of the lowest.", "Some polarisation reaches 1 per μm at 2.10 eV, and at 2.57 eV all of them do, a spread of 0.46 eV. By axis, it is first reached at 2.10 eV across c and 2.57 eV along c.", "Up to 9 eV, the mean ε₂, smoothed by 0.1 eV, has a peak of 12 at 4.7 eV.", "Light of 589 nm lies above the direct gap, so the index there is the real part of a complex one, which we haven't tested and which can change fast with the wavelength. The mean index rises by 0.2872 from 656 to 486 nm, for an Abbe number of 7.2, which doesn't count, since the crystal absorbs at or near those wavelengths.", "Sunlight (AM1.5G) offers 12.8 mA/cm² above the band gap of 2.08 eV, of which a film 500 nm thick on a mirror, with no reflection at its front, absorbs 11.9. With only the radiative loss of a perfect absorber with that gap, a film's efficiency would be 19.5%.", "Spin–orbit coupling, which is left out, narrows the least direct gap by 0.28 eV, and may move the onsets by as much. The absorption at 589 nm could then be much stronger."]}, "run_times": {"this_property": ["HSE06 single point with band energies (10 atoms, 75 k-points, bands at 3 k-points): 19 s on 16 vCPUs (AMD EPYC).", "r²SCAN single point with independent-particle optics (10 atoms, 75 k-points, 113 bands, k·p interpolation between the k-points): 44 s on 4 vCPUs (AMD EPYC).", "r²SCAN single point with independent-particle optics (10 atoms, 75 k-points, 1 k-point for the optics, 28 empty bands): 8 s on 4 vCPUs (AMD EPYC).", "Together these used 8.5 vCPU-minutes."]}}